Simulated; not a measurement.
{"formula": "Sc4TiAl", "space_group": "Cmmm", "property": "electric field gradients and quadrupole couplings", "method": {"name": "r²SCAN", "program": "dft", "known_error": "In our tests on 74 crystals, none a known magnet or with a U, 83 quadrupole couplings lay typically 10% from the measured ones, but small ones can be far off, and in four salts with nearly degenerate d orbitals Fe's Mössbauer splittings were mostly 1.6 to 3 times too large."}, "notes": ["The gradients are for atoms at rest. Vzz is the tensor's principal value of largest size. A coupling is the size of eQVzz/h, for the isotope's tabulated quadrupole moment Q (Stone, IAEA, INDC(NDS)-0833, 2021). A site's number counts its element's sites in the structure's order.", "The gradients are those of the magnetic state, whose order, uneven filling of the orbitals or slight distortion can give a site a gradient or an asymmetry that the structure's symmetry forbids. Where it makes a site's atoms differ, the largest is given. An NQR line leaves out the hyperfine field of that order, which would split it.", "The remaining notes are on the crystal's structure and ground state.", "r²SCAN can give a metal moments that are too large, or that the real one lacks, and can choose the wrong order."], "caution": "Some of these results are doubtful; see the notes after them.", "structure": {"cell": {"a": 4.412, "b": 13.52, "c": 4.389}, "sites": [["Sc", "4i", 0, 0.3427, 0], ["Sc", "4j", 0, 0.1529, 0.5], ["Ti", "2a", 0, 0, 0], ["Al", "2c", 0.5, 0, 0.5]], "relaxed_in": "r²SCAN", "starting_structure": "a calculated one from the Alexandria database"}, "values": {"sites": {"Sc1": {"Vzz_1e21_V_per_m2": -1.12, "asymmetry": 0.07, "isotope": "45Sc", "quadrupole_coupling_size_MHz": 5.96, "highest_NQR_line_MHz": 1.28}, "Sc2": {"Vzz_1e21_V_per_m2": -1.63, "asymmetry": 0.03, "isotope": "45Sc", "quadrupole_coupling_size_MHz": 8.67, "highest_NQR_line_MHz": 1.86}, "Ti": {"Vzz_1e21_V_per_m2": -2.51, "asymmetry": 0.11, "isotope": "49Ti", "quadrupole_coupling_size_MHz": 15.0, "highest_NQR_line_MHz": 3.21}, "Al": {"Vzz_1e21_V_per_m2": 0.27, "asymmetry": 0.7, "Vzz_axis": "along c", "isotope": "27Al", "quadrupole_coupling_size_MHz": 0.954, "highest_NQR_line_MHz": 0.265}}}, "ground_state": {"method": "r²SCAN", "program": "dft", "energy_above_hull_meV_per_atom": 73, "magnetic_order": "antiferromagnetic"}, "notes_on_the_results": {"notes": ["By Löwdin's projections, Al's p orbital along the axis of Vzz holds 0.98 electrons, and the two across it 1.00 each on average. These counts move charge from anions to cations, so they compare only between sites with like neighbours, and to about 0.03 electron. In our tests an imbalance of under 0.2 electron followed the gradient poorly.", "At Sc1, Sc2 and Ti, a coarser mesh of k-points may change the gradient by up to a quarter, or by 0.04 × 10²¹ V/m² where it is small."]}, "run_times": {"this_property": ["r²SCAN single point with electric field gradients, 2 runs (12 atoms, spin-polarised): 27 s (360 k-points) and 42 s (726 k-points) on 16 vCPUs (Intel Xeon).", "r²SCAN single point (12 atoms, 360 k-points, spin-polarised): 48 s on 16 vCPUs (Intel Xeon).", "Together these used 31 vCPU-minutes."]}}